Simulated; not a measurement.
{"material": "Hf0.5Zr0.5O2 with Y on 12.5% of the cation sites and compensating vacancies on 3.12% of the O sites, as a (001) film at -2% biaxial strain", "wanted": "its permittivity, stiffness and piezoelectric constants", "series": ["Hf0.5Zr0.5O2 with 2n Y on cation sites and n anion vacancies, in a cell of 32 formula units, as a (001) film at -2% strain: the number n changes", "Hf0.5Zr0.5O2 with 4 X on cation sites and 2 anion vacancies, in a cell of 32 formula units, as a (001) film at -2% strain: the element X changes", "Hf0.5Zr0.5O2 with 4 Y on cation sites and 2 anion vacancies, in a cell of 32 formula units, as a (001) film: the strain changes", "Fluorite oxides with 4 Y on cation sites and 2 anion vacancies, in a cell of 32 formula units, as a (001) film at -2% strain: the host changes"], "method": "Plane-wave PAW DFT in our DFT code, at 0 K, in a neutral periodic cell of 32 formula units, Hf14Zr14Y4O62, with a smooth cutoff centred at 570 eV (510 in HSE06). Structures were searched with the learned potential PET-MAD, and relaxed on the forces of r²SCAN+rVV10. The cations are in one fixed quasi-random arrangement. Vacancies and guest anions are on the lowest sites that a search of each stress-free phase found. The search for the tetragonal phase leans against forms in which Hf and Zr lose their eighth bond, so such a form can lie lower. The film is a bulk cell with no surfaces, whose plane is held at this strain from the same composition's stress-free polar phase (positive is tensile). It can stretch and shear out of that plane. The other phases are clamped to that plane, each in the lowest of the orientations that fit it best. One that wasn't found may last in an orientation that fits less well. Values in r²SCAN, PBEsol and LDA are each relaxed again in that functional, on its own lattice. Gaps are between the last filled and the first empty level on four k-points that include Γ, after a search for lower electronic states, and HSE06's are on the r²SCAN+rVV10 structures. Optical permittivities and Born charges are by perturbation theory, on k-points that our DFT code refines. The ions' harmonic response, the stiffness and the Berry phases are by finite differences on the k-point (¼, ¼, ¼).", "definitions": "Permittivities are relative and at fixed strain, stiffnesses are at fixed field, and piezoelectric constants are the proper ones. All are those of one domain, with no part from moving walls, hopping defects or a change of phase. Axes 1, 2 and 3 are x, y and z, which lie along or near each cell's a, b and c. In the polar phase a is the long axis, and c points along the polarisation as counted from the fluorite structure. The tetragonal phase has a cell like the fluorite's, and its fourfold axis is that of its largest shift, which is usually a. d33f is along the normal of the film, with the plane across it clamped. A mean is a third of the trace. Stiffnesses are the slopes of the stress in the strained state, and C13 is that of σ3. The effective polar frequency is that at which one vibration with all the Born charges' strength would give the ions' part of the permittivity. The shifts are means along axis 3, for a field or a strain along it, and linearity is tested only there. Coordinations are Hoppe's effective ones.", "known_errors": ["Mean errors of r²SCAN+rVV10 against measurements at room temperature, with marks that were set beforehand: monoclinic and polar fluorites' static permittivity, 17% on 4 values (mark 25%); bulk yttria-stabilised zirconia's static permittivity, 21% on 4 values (mark 20%) and 44% on 1 change with doping, which misses; doped tetragonal and cubic films' static permittivity, 41% on 6 values (mark 25%), which misses; yttria-stabilised zirconia's optical permittivity, 9% on 1 value (mark 10%).", "For HfO2 and its alloys alone, the sizes were off by these amounts: static permittivity −31 to +145% (8 values).", "For ZrO2 and its alloys alone, the sizes were off by these amounts: static permittivity −11 to +27% (6 values); optical permittivity +9% (1 value).", "Laboratories differ by up to about half on these permittivities. Stiffnesses, piezoelectric constants, strained films and uncompensated vacancies weren't checked against measurements.", "Against denser k-meshes, in one or two doped cells, the semilocal permittivities, stiffnesses and e33 moved by 0.2% at most, and the shears' e by under 2%, but the one k-point splits tetragonal HfO2's two equal principal values by up to 6%.", "In 16 polar cells VASP, along our DFT code's patterns of shifts, differed on average by 2.9% in the ions' part of ε33, 3.7% in e33 and 0.6% in C33.", "In 3 doped hafnias, the standard deviation between two or three quasi-random arrangements was 0 to 2% in the monoclinic phase's mean static permittivity, 1 to 5% in the polar one's, 18 to 39% in the tetragonal one's and 7 to 43% in e33.", "In 5 doped zirconias, the standard deviation between two or three quasi-random arrangements was 0 to 1% in the monoclinic phase's mean static permittivity, 1 to 10% in the polar one's, 2 to 7% in the tetragonal one's and 3 to 32% in e33."], "doubts": ["Some of these results are doubtful; see the notes after them."], "phases": {"polar orthorhombic (Pca2₁)": {"mean_static_permittivity": {"r²SCAN+rVV10": 23.2, "r²SCAN": 23.3, "PBEsol": 24.8}, "static_permittivity_normal_to_the_film": {"r²SCAN+rVV10": 27.7, "r²SCAN": 27.5, "PBEsol": 29.5}, "static_permittivity_11_22_33": {"r²SCAN+rVV10": [19.5, 22.2, 27.7], "r²SCAN": [19.8, 22.7, 27.5], "PBEsol": [20.8, 24.1, 29.5]}, "mean_optical_permittivity": {"r²SCAN+rVV10": 4.74, "r²SCAN": 4.72, "PBEsol": 5.15}, "e33_C_per_m2": {"r²SCAN+rVV10": -0.25, "r²SCAN": -0.08, "PBEsol": -0.14}, "e31_C_per_m2": {"r²SCAN+rVV10": 0.55, "r²SCAN": 0.37, "PBEsol": 0.69}, "e32_C_per_m2": {"r²SCAN+rVV10": -1.46, "r²SCAN": -1.29, "PBEsol": -1.35}, "e15_C_per_m2": {"r²SCAN+rVV10": 0.4, "r²SCAN": 0.36, "PBEsol": 0.41}, "e24_C_per_m2": {"r²SCAN+rVV10": 0.9, "r²SCAN": 0.86, "PBEsol": 0.96}, "d33f_pm_per_V": {"r²SCAN+rVV10": -0.53, "r²SCAN": -0.13, "PBEsol": -0.3}, "C11_C22_C33_GPa": {"r²SCAN+rVV10": [392, 396, 421], "r²SCAN": [383, 396, 417], "PBEsol": [374, 384, 407]}, "C23_C13_C12_GPa": {"r²SCAN+rVV10": [154, 139, 195], "r²SCAN": [152, 132, 186], "PBEsol": [151, 135, 188]}, "C44_C55_C66_GPa": {"r²SCAN+rVV10": [75, 73, 109], "r²SCAN": [75, 70, 108], "PBEsol": [69, 68, 102]}, "gap_eV": {"r²SCAN+rVV10": 4.26, "r²SCAN": 4.3, "PBEsol": 3.81, "HSE06": 5.4}, "lattice_constants_A": {"r²SCAN+rVV10": [5.15, 4.977, 5.197], "r²SCAN": [5.167, 4.988, 5.208], "PBEsol": [5.141, 4.971, 5.19]}, "no_value": {"LDA": "It relaxed to a structure nearer to the tetragonal phase. It ended 0.20 Å rms from the pure tetragonal phase, with 0 atoms over 0.7 Å from its sites, and 16% of the way to the polar phase."}, "what_explains_them_in_r²SCAN+rVV10": {"angles_deg": [89.4, 89.9, 90.0], "volume_per_cation_site_A3": 33.31, "density_g_per_cm3": 7.983, "by_element": {"Y": {"coordination": 6.8, "bond_A": 2.27, "bader_charge_e": 2.24, "mean_born_charge_e": 3.96, "shift_against_O_pm_per_MV_per_cm": 1.13, "shift_against_O_pm_per_percent_of_strain": -0.8}, "Hf": {"coordination": 6.5, "bond_A": 2.107, "bader_charge_e": 2.72, "mean_born_charge_e": 5.16, "shift_against_O_pm_per_MV_per_cm": 1.03, "shift_against_O_pm_per_percent_of_strain": -0.37}, "Zr": {"coordination": 6.6, "bond_A": 2.129, "bader_charge_e": 2.68, "mean_born_charge_e": 5.28, "shift_against_O_pm_per_MV_per_cm": 0.98, "shift_against_O_pm_per_percent_of_strain": -0.35}, "O": {"coordination": 3.4, "bond_A": 2.13, "bader_charge_e": -1.36, "mean_born_charge_e": -2.61}}, "mean_stress_in_the_plane_GPa": -9.2, "anions'_mean_polar_shift_A": 0.238, "vacancies'_and_guest_anions'_sites": [{"what": "anion vacancy", "bonded_sites": ["Hf", "Y", "Zr"], "nearest_dopant_A": 2.0, "nearest_vacancy_A": 5.8}, {"what": "anion vacancy", "bonded_sites": ["Hf", "Hf", "Zr"], "nearest_dopant_A": 3.5, "nearest_vacancy_A": 5.8}], "effective_polar_frequency_per_cm": 299, "ions'_part_of_the_permittivity_33": {"linear": 23.0, "between fields of ±1 MV/cm": 23.1}, "with_the_ions_clamped": {"e33_C_per_m2": 0.53, "C33_GPa": 449}, "ions'_part_of_e33_C_per_m2": {"linear": -0.78, "between strains of ±0.5%": -0.79}}}, "tetragonal (P4₂/nmc)": {"orientation": "It has its fourfold axis along the film's normal.", "mean_static_permittivity": {"r²SCAN+rVV10": 30.1, "r²SCAN": 30.3, "PBEsol": 32.4, "LDA": 29.4}, "static_permittivity_normal_to_the_film": {"r²SCAN+rVV10": 23.2, "r²SCAN": 23.3, "PBEsol": 25.1, "LDA": 24.3}, "static_permittivity's_principal_values": {"r²SCAN+rVV10": [23.1, 32.0, 35.1], "r²SCAN": [23.1, 32.2, 35.4], "PBEsol": [25.0, 34.5, 37.6], "LDA": [24.3, 31.5, 32.4]}, "mean_optical_permittivity": {"r²SCAN+rVV10": 4.79, "r²SCAN": 4.76, "PBEsol": 5.22, "LDA": 5.24}, "gap_eV": {"r²SCAN+rVV10": 4.38, "r²SCAN": 4.34, "PBEsol": 3.88, "LDA": 3.9, "HSE06": 5.52}, "lattice_constants_A": {"r²SCAN+rVV10": [5.15, 4.977, 5.179], "r²SCAN": [5.167, 4.988, 5.207], "PBEsol": [5.141, 4.971, 5.166], "LDA": [5.091, 4.935, 5.11]}, "share_of_Hf_and_Zr_with_eight_bonds_of_those_that_vacancies_allow": {"r²SCAN+rVV10": 0.81, "r²SCAN": 0.62, "PBEsol": 0.76, "LDA": 0.9}, "what_explains_them_in_r²SCAN+rVV10": {"angles_deg": [89.7, 90.4, 90.0], "volume_per_cation_site_A3": 33.19, "density_g_per_cm3": 8.011, "by_element": {"Y": {"coordination": 7.8, "bond_A": 2.313, "bader_charge_e": 2.26, "mean_born_charge_e": 3.97, "shift_against_O_pm_per_MV_per_cm": 0.62}, "Hf": {"coordination": 6.6, "bond_A": 2.128, "bader_charge_e": 2.73, "mean_born_charge_e": 5.24, "shift_against_O_pm_per_MV_per_cm": 0.73}, "Zr": {"coordination": 6.8, "bond_A": 2.149, "bader_charge_e": 2.69, "mean_born_charge_e": 5.35, "shift_against_O_pm_per_MV_per_cm": 0.69}, "O": {"coordination": 3.5, "bond_A": 2.156, "bader_charge_e": -1.37, "mean_born_charge_e": -2.65}}, "mean_stress_in_the_plane_GPa": -4.8, "anions'_mean_tetragonal_shift_along_a_b_c_A": [0.06, 0.04, 0.17], "vacancies'_and_guest_anions'_sites": [{"what": "anion vacancy", "bonded_sites": ["Hf", "Hf", "Zr", "Zr"], "nearest_dopant_A": 4.2, "nearest_vacancy_A": 5.7}, {"what": "anion vacancy", "bonded_sites": ["Hf", "Hf", "Zr", "Zr"], "nearest_dopant_A": 4.0, "nearest_vacancy_A": 5.7}], "effective_polar_frequency_per_cm": 256, "ions'_part_of_the_permittivity_33": {"linear": 18.5, "between fields of ±1 MV/cm": 18.5}}}, "monoclinic (P2₁/c)": {"orientation": "It has its long axis (when stress-free) along the film's normal and its twofold axis in the film's plane.", "mean_static_permittivity": {"r²SCAN+rVV10": 17.4, "r²SCAN": 17.7, "PBEsol": 18.2, "LDA": 17.3}, "static_permittivity_normal_to_the_film": {"r²SCAN+rVV10": 15.5, "r²SCAN": 15.8, "PBEsol": 16.2, "LDA": 15.4}, "static_permittivity's_principal_values": {"r²SCAN+rVV10": [15.3, 17.9, 18.9], "r²SCAN": [15.5, 18.3, 19.3], "PBEsol": [16.0, 18.7, 19.9], "LDA": [15.3, 17.8, 18.9]}, "mean_optical_permittivity": {"r²SCAN+rVV10": 4.61, "r²SCAN": 4.58, "PBEsol": 5.0, "LDA": 5.01}, "gap_eV": {"r²SCAN+rVV10": 4.13, "r²SCAN": 4.16, "PBEsol": 3.65, "LDA": 3.61, "HSE06": 5.23}, "lattice_constants_A": {"r²SCAN+rVV10": [5.15, 4.977, 5.395], "r²SCAN": [5.167, 4.988, 5.417], "PBEsol": [5.141, 4.971, 5.397], "LDA": [5.091, 4.935, 5.352]}, "what_explains_them_in_r²SCAN+rVV10": {"angles_deg": [97.6, 90.3, 90.0], "volume_per_cation_site_A3": 34.27, "density_g_per_cm3": 7.758, "by_element": {"Y": {"coordination": 6.6, "bond_A": 2.259, "bader_charge_e": 2.23, "mean_born_charge_e": 3.96, "shift_against_O_pm_per_MV_per_cm": 0.52}, "Hf": {"coordination": 6.4, "bond_A": 2.1, "bader_charge_e": 2.7, "mean_born_charge_e": 5.12, "shift_against_O_pm_per_MV_per_cm": 0.43}, "Zr": {"coordination": 6.5, "bond_A": 2.117, "bader_charge_e": 2.67, "mean_born_charge_e": 5.18, "shift_against_O_pm_per_MV_per_cm": 0.44}, "O": {"coordination": 3.3, "bond_A": 2.12, "bader_charge_e": -1.36, "mean_born_charge_e": -2.58}}, "mean_stress_in_the_plane_GPa": -9.6, "vacancies'_and_guest_anions'_sites": [{"what": "anion vacancy", "bonded_sites": ["Hf", "Y", "Zr"], "nearest_dopant_A": 2.0, "nearest_vacancy_A": 5.4}, {"what": "anion vacancy", "bonded_sites": ["Hf", "Hf", "Zr"], "nearest_dopant_A": 3.5, "nearest_vacancy_A": 5.4}], "effective_polar_frequency_per_cm": 355, "ions'_part_of_the_permittivity_33": {"linear": 11.0, "between fields of ±1 MV/cm": 11.0}}}}, "changes": {"from": "Hf0.5Zr0.5O2 with Y on 12.5% of the cation sites and compensating vacancies on 3.12% of the O sites, as a (001) film at 0% biaxial strain", "the polar phase's static permittivity normal to the film": {"r²SCAN+rVV10": 0.0, "r²SCAN": -0.5, "PBEsol": 0.0, "methods_agree_on_the_sign": "too close to tell"}, "the polar phase's e33, in C/m²": {"r²SCAN+rVV10": 0.51, "r²SCAN": 0.53, "PBEsol": 0.51, "methods_agree_on_the_sign": "yes"}, "the polar phase's d33 with its plane clamped, in pm/V": {"r²SCAN+rVV10": 1.31, "r²SCAN": 1.31, "PBEsol": 1.29, "methods_agree_on_the_sign": "yes"}, "the monoclinic phase's static permittivity normal to the film, with its long axis (when stress-free) along the film's normal and its twofold axis in the film's plane": {"r²SCAN+rVV10": -0.2, "r²SCAN": -0.4, "PBEsol": -0.3, "LDA": -0.2, "methods_agree_on_the_sign": "too close to tell"}}, "r²SCAN+rVV10_structure_of_the_polar_phase": {"cell_A": [[10.3, 0.0, 0.0], [0.0, 9.955, 0.0], [0.019, 0.112, 10.394]], "fractional_positions": {"Y": "0.9837 0.9960 0.0010; 0.7618 0.4820 0.7285; 0.5016 0.4886 0.4970; 0.5147 0.2546 0.2472", "Hf": "0.9828 0.9883 0.5088; 0.0184 0.7596 0.2519; 0.9935 0.4940 0.4937; 0.0177 0.2594 0.7519; 0.7343 0.7551 0.5031; 0.7606 0.2516 0.4851; 0.4948 0.7652 0.7404; 0.5106 0.7536 0.2436; 0.4822 0.4922 0.0066; 0.5103 0.2632 0.7674; 0.2593 0.9896 0.2467; 0.2314 0.7589 0.9999; 0.2309 0.7572 0.5034; 0.2308 0.2646 0.0060", "Zr": "0.0153 0.7569 0.7562; 0.9809 0.4935 0.9975; 0.0193 0.2595 0.2501; 0.7630 0.9873 0.7522; 0.7625 0.9893 0.2636; 0.7385 0.7688 0.0176; 0.7668 0.4916 0.2500; 0.7353 0.2617 0.9999; 0.4802 0.9914 0.9971; 0.4831 0.9848 0.4773; 0.2595 0.9972 0.7484; 0.2706 0.4927 0.7516; 0.2660 0.4897 0.2523; 0.2398 0.2619 0.5044", "O": "0.8599 0.8512 0.8791; 0.8781 0.8452 0.6284; 0.8689 0.8540 0.3835; 0.8736 0.8537 0.1410; 0.9148 0.5983 0.8246; 0.8238 0.5819 0.5431; 0.9368 0.5902 0.3121; 0.8128 0.5928 0.0678; 0.8722 0.3452 0.8728; 0.8969 0.3509 0.6147; 0.8792 0.3592 0.3688; 0.8832 0.3596 0.1228; 0.9291 0.0897 0.8114; 0.8174 0.0852 0.5823; 0.9152 0.1051 0.3476; 0.8106 0.1050 0.1033; 0.6141 0.8591 0.8701; 0.6228 0.9033 0.6176; 0.6155 0.8708 0.3717; 0.6282 0.9038 0.1274; 0.6082 0.6401 0.6317; 0.6739 0.6466 0.3368; 0.5708 0.6608 0.0735; 0.6140 0.4007 0.8736; 0.6338 0.3264 0.6180; 0.6405 0.3807 0.3707; 0.6338 0.3991 0.1189; 0.6760 0.1489 0.8266; 0.6508 0.1190 0.3828; 0.5631 0.1620 0.0527; 0.3586 0.8583 0.8704; 0.3762 0.8620 0.6171; 0.3651 0.8462 0.3738; 0.3799 0.8523 0.1214; 0.4397 0.5980 0.8346; 0.3345 0.6084 0.5885; 0.4319 0.5869 0.3111; 0.3166 0.5939 0.0727; 0.3682 0.3576 0.8811; 0.3859 0.3554 0.6369; 0.3677 0.3540 0.3799; 0.3738 0.3577 0.1232; 0.4332 0.0855 0.8166; 0.3507 0.1058 0.5710; 0.4267 0.0705 0.3081; 0.3146 0.0889 0.0678; 0.1183 0.8922 0.8700; 0.1315 0.8939 0.6235; 0.1139 0.8980 0.3766; 0.1342 0.8877 0.1280; 0.1792 0.6541 0.8278; 0.0709 0.6564 0.5785; 0.1807 0.6570 0.3322; 0.0622 0.6635 0.0712; 0.1177 0.3958 0.8754; 0.1390 0.3978 0.6248; 0.1222 0.3924 0.3750; 0.1294 0.4030 0.1258; 0.1828 0.1611 0.8297; 0.0809 0.1497 0.5819; 0.1810 0.1553 0.3268; 0.0733 0.1664 0.0844"}}, "notes_on_the_results": {"doubts": ["In r²SCAN and PBEsol the tetragonal cell has distorted with the cell's own period, and only 62 to 76% of the Hf and Zr that could have eight bonds keep them. That can halve its permittivity."]}, "run_times": ["one phase's search with PET-MAD, and its r²SCAN+rVV10 relaxations in our DFT code, 3 runs (94 atoms): 1,165 to 1,609 s each on 4 vCPUs (AMD EPYC).", "one phase's search with PET-MAD, and its r²SCAN+rVV10 relaxations in our DFT code, 3 runs (94 atoms): 1,844 to 3,219 s each on 8 vCPUs (AMD EPYC).", "one phase's r²SCAN+rVV10 relaxations in our DFT code as a clamped film, with starts and steps from PET-MAD, 3 runs (94 atoms): 225 to 464 s each on 8 vCPUs (AMD EPYC, Intel Xeon).", "r²SCAN+rVV10 relaxations and responses to fields and strains, for 3 phases, in our DFT code (94 atoms): 3,858 s on 16 vCPUs (Intel Xeon).", "the phases relaxed again in r²SCAN, in our DFT code, with steps from PET-MAD (94 atoms): 272 s on 8 vCPUs (AMD EPYC).", "r²SCAN relaxations and responses to fields and strains, for 3 phases, in our DFT code (94 atoms): 2,769 s on 16 vCPUs (Intel Xeon).", "the phases relaxed again in PBEsol, in our DFT code, with steps from PET-MAD (94 atoms): 330 s on 8 vCPUs (Intel Xeon).", "PBEsol relaxations and responses to fields and strains, for 3 phases, in our DFT code (94 atoms): 3,802 s on 16 vCPUs (Intel Xeon).", "the phases relaxed again in LDA, in our DFT code, with steps from PET-MAD (94 atoms): 548 s on 8 vCPUs (Intel Xeon).", "LDA relaxations and responses to fields and strains, for 2 phases, in our DFT code (94 atoms): 1,808 s on 16 vCPUs (Intel Xeon).", "HSE06 single points in our DFT code, with a search for lower electronic states (94 atoms): 28 s on one H100."]}